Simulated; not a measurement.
{"formula": "Ni2V3W(PO4)6", "space_group": "P1", "property": "band gap and magnetic moments under pressure", "method": {"name": "r²SCAN+U (U = 2.4 eV on Ni, 1 eV on V and 3 eV on W), from cells of slightly less and more volume with the shape and atoms relaxed, at 0 K", "program": "dft", "known_error": "In our tests of r²SCAN on nine mostly stiff crystals without moments, the gap's dE/d ln V was on average 1.0 eV from the measured one and its dE/dP 7 meV per GPa, though a soft crystal's error per GPa can be many times that, and those tests say nothing of a magnet's slopes."}, "notes": ["The slopes leave out spin–orbit coupling, which can change them.", "The remaining notes are on the crystal's structure and ground state.", "The gap in r²SCAN+U may be too narrow, but a U on Mo or W can also open a gap in a crystal that is really a metal.", "The magnetic orders were compared without spin–orbit coupling, which is strong on W, and can change which is lowest.", "r²SCAN+U can choose the wrong magnetic order, or give one to a crystal that really has none.", "With a U, an order of the d orbitals can distort a crystal far more than it really does."], "caution": "The crystal's structure or ground state is in some doubt; see the notes after the results.", "structure": {"cell": {"a": 8.39, "b": 8.449, "c": 8.468, "alpha": 60.9, "beta": 61.32, "gamma": 61.31}, "sites": [["Ni", "1a", 0, 0, 0], ["Ni", "1a", 0.4996, 0.4997, 0.496], ["V", "1a", 0.1444, 0.1406, 0.1404], ["V", "1a", 0.3575, 0.3603, 0.3605], ["V", "1a", 0.8582, 0.8624, 0.8593], ["W", "1a", 0.6446, 0.6441, 0.6432], ["P", "1a", 0.0514, 0.7552, 0.4542], ["P", "1a", 0.2468, 0.5449, 0.9619], ["P", "1a", 0.4538, 0.0492, 0.7524], ["P", "1a", 0.5463, 0.9628, 0.2471], ["P", "1a", 0.7545, 0.4547, 0.0491], ["P", "1a", 0.961, 0.2482, 0.5439], ["O", "1a", 0.0001, 0.8241, 0.6096], ["O", "1a", 0.0567, 0.9101, 0.2564], ["O", "1a", 0.0918, 0.7436, 0.9417], ["O", "1a", 0.111, 0.324, 0.506], ["O", "1a", 0.1888, 0.3869, 0.9909], ["O", "1a", 0.2463, 0.5954, 0.4414], ["O", "1a", 0.257, 0.0546, 0.9059], ["O", "1a", 0.3203, 0.5043, 0.1131], ["O", "1a", 0.3893, 0.9928, 0.1854], ["O", "1a", 0.4111, 0.5658, 0.7594], ["O", "1a", 0.4439, 0.244, 0.5909], ["O", "1a", 0.5008, 0.889, 0.6785], ["O", "1a", 0.5038, 0.1119, 0.3217], ["O", "1a", 0.5641, 0.7585, 0.4119], ["O", "1a", 0.5933, 0.4427, 0.2428], ["O", "1a", 0.6103, 0.0009, 0.8232], ["O", "1a", 0.6794, 0.5001, 0.8889], ["O", "1a", 0.7457, 0.9419, 0.094], ["O", "1a", 0.757, 0.4121, 0.5655], ["O", "1a", 0.8228, 0.6125, 0.9992], ["O", "1a", 0.8899, 0.6803, 0.4984], ["O", "1a", 0.9097, 0.2583, 0.0548], ["O", "1a", 0.9416, 0.0928, 0.7435], ["O", "1a", 0.992, 0.1922, 0.3863]], "relaxed_in": "r²SCAN+U (U = 2.4 eV on Ni, 1 eV on V and 3 eV on W)", "starting_structure": "a calculated one from the Materials Project"}, "values": {"gap_slope_with_pressure_meV_per_GPa": null, "gap_slope_with_log_volume_eV": null, "least_direct_gap_slope_with_log_volume_eV": null, "log_moment_slope_with_log_volume": null, "hydrostatic_bulk_modulus_GPa": null}, "ground_state": {"method": "r²SCAN+U", "program": "dft", "energy_above_hull_meV_per_atom": 36, "band_gap_eV": 1.3, "band_gap_with_spin_orbit_eV": 1.16, "magnetic_order": "ferrimagnetic", "kind_of_order_is_decided_in_this_method": false}, "notes_on_the_results": {"notes": ["Under pressure the cell's shape doesn't follow smoothly, so the numbers that follow may be far off, and don't count as results. With 2% less and more volume (steps of 0.02 in ln V), and the shape and atoms relaxed, in the same magnetic order, the pressure changes by +3.05 and −2.77 GPa, which is a bulk modulus of 145 GPa. Each 1% of volume changes a by 0.39%, b by 0.43% and c by 0.36%, and the angles too. The r²SCAN+U gap changes by −54 meV when squeezed and by +57 meV when stretched, so dE/d ln V is 2.77 eV and dE/dP is −19.1 meV per GPa. The least direct gap changes by −36 meV when squeezed and by −4 meV when stretched. Those make no single slope. The squeezed side alone gives a dE/d ln V of 1.81 eV and the stretched side −0.18, and neither counts as a result. The integral of the spin density's size, which is 0.31 μB per atom, changes by −0.13% when squeezed and by +0.13% when stretched, so d ln m/d ln V is 0.07. The net moment doesn't change.", "The remaining notes are on the crystal's structure and ground state.", "The crystal's structure is within 0.1 Å of space group R3.", "The crystal's relaxation began in space group R3 with 36 atoms in the primitive cell, and didn't keep that symmetry.", "The magnetic order is undecided, since the lowest states are too close to rank with confidence.", "The ground state's band edges weren't searched for again with spin–orbit coupling, so its gap with that may be too wide."]}, "run_times": {"this_property": ["r²SCAN+U relaxation in a fixed cell, 11 runs (36 atoms, 5×5×5 k-mesh, spin-polarised): from 4.2 min (2 steps) to 29 min (15 steps) on 16 vCPUs, summing to 1.9 h.", "r²SCAN+U single point with band energies, 3 runs (36 atoms, 5×5×5 k-mesh, bands at 51 k-points, spin-polarised): 2.6 to 3.5 min each on 16 vCPUs (AMD EPYC), summing to 9.1 min.", "Together these used 34 vCPU-hours."]}}